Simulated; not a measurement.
{"formula": "Cr2Pd6Au", "space_group": "Fmmm", "property": "magnetic ground state among collinear orders", "method": {"name": "r²SCAN", "program": "dft", "known_error": "On metals of V to Ni other than oxides and halides in our tests, it told rightly whether a magnet has a net moment or is an antiferromagnet in 82 of 96, made strong magnets' net moments 14% too large on average, and gave moments to 13 of 22 that have no magnetic order. Its competing phases and elements may have used any of our builds. Put on one zero, their energies agreed within 0.13 meV per atom in nine of ten, but about one magnetic run in fifty ended in another state."}, "notes": ["The moments are spins alone, and a site's is that within a sphere whose radius is about 0.4 of its atom's shortest bond.", "A label such as Pd2 counts that element's sites, in the structure's order.", "The values with spin–orbit coupling rest on a further run, with no atom moved and the spins started along c. All the others leave it out.", "r²SCAN puts the magnetic metals Cr, Fe and Co too low in energy beside many of their compounds, so one that has been made can seem unstable, most of all where that element is among its competing phases.", "Plain r²SCAN's moments in the antiferromagnetic metals that we tested were about right where the measured ones are large, but 1 to 2 μB too high where those are about 2 μB or less. Plain r²SCAN also gives moments, small or large, to many metals that have no magnetic order."], "caution": "Some of these results are doubtful; see the notes after them.", "structure": {"cell": {"a": 3.971, "b": 11.453, "c": 11.895}, "sites": [["Cr", "8i", 0, 0, 0.3332], ["Pd", "8h", 0, 0.3333, 0], ["Pd", "16m", 0, 0.1624, 0.1694], ["Au", "4a", 0, 0, 0]], "relaxed_in": "r²SCAN", "starting_structure": "a calculated one from the Alexandria database"}, "values": {"magnetic_order": "antiferromagnetic", "kind_of_order_is_decided_in_this_method": true, "net_moment_μB_per_formula_unit": 0.0, "site_moments_μB": {"Cr": [3.28, -3.28], "Pd2": [0.03, -0.03], "Au": [0.04, -0.04]}, "with_spin_orbit": {"sizes_of_spin_moments_μB": {"Cr": 3.28}}, "without_it_on_the_same_k_points": {"sizes_of_spin_moments_μB": {"Cr": 3.28}}, "list_of_orders": [{"order": "the ground state's order (spins opposed in all of the Cr–Cr pairs at 2.94 Å, none at 3.87 Å, all at 5.97 Å and none at 6.02 Å)", "energy_meV_per_magnetic_atom": -117}, {"order": "spins opposed in all of the Cr–Cr pairs at 2.94 Å, all at 3.87 Å, all at 5.97 Å and none at 6.02 Å", "energy_meV_per_magnetic_atom": -115}, {"order": "spins opposed in all of the Cr–Cr pairs at 2.94 Å, all at 3.87 Å, none at 5.97 Å and all at 6.02 Å", "energy_meV_per_magnetic_atom": -111}, {"order": "spins opposed in all of the Cr–Cr pairs at 2.94 Å, none at 3.87 Å, none at 5.97 Å and all at 6.02 Å", "energy_meV_per_magnetic_atom": -102}, {"order": "parallel spins", "energy_meV_per_magnetic_atom": 0}]}, "ground_state": {"method": "r²SCAN", "program": "dft", "energy_above_hull_meV_per_atom": 19}, "notes_on_the_results": {"notes": ["By their coarse meshes of k-points, the list's energies can be several meV off.", "Spins are opposed in all of the Cr–Cr pairs at 2.80 Å and in none at 3.97 Å. The spins form alternating (100) layers, 2.0 Å apart.", "This is the lowest state found from ten collinear starts. The list's distances and energies, per Cr, are from rougher runs with fewer k-points, on the structure relaxed from parallel spins. With the two compared states relaxed and with the full k-points, this state lies 144 meV per Cr below parallel spins. The list leaves out further states, from −86 up."]}}